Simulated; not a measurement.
{"formula": "Zr6MnAu2", "space_group": "P-62m", "property": "magnetic ground state among collinear orders", "method": {"name": "r²SCAN", "program": "dft", "known_error": "On metals of V to Ni other than oxides and halides in our tests, it told rightly whether a magnet has a net moment or is an antiferromagnet in 82 of 96, made strong magnets' net moments 14% too large on average, and gave moments to 13 of 22 that have no magnetic order. Its competing phases and elements may have used any of our builds. Put on one zero, their energies agreed within 0.13 meV per atom in nine of ten, but about one magnetic run in fifty ended in another state."}, "notes": ["The moments are spins alone, and a site's is that within a sphere whose radius is about 0.4 of its atom's shortest bond.", "A label such as Zr1 counts that element's sites, in the structure's order.", "The values with spin–orbit coupling rest on a further run, with no atom moved and the spins started along c. All the others leave it out.", "The polarisation is averaged over about 0.1 eV.", "Moments that are too large can reverse the polarisation's sign, as they do in iron.", "In our tests r²SCAN made most magnetic metals' net moments too large, a few by over half. A weak moment can be several times too large, and even a large one may not be real."], "caution": "Some of these results are doubtful; see the notes after them.", "values": {"magnetic_order": "ferrimagnetic", "kind_of_order_is_decided_in_this_method": false, "net_moment_μB_per_formula_unit": 0.31, "magnetisation_T": 0.02, "site_moments_μB": {"Zr1": -0.11, "Zr2": -0.18, "Mn": 2.07}, "spin_polarisation_at_fermi_level_percent": 5, "with_spin_orbit": {"sizes_of_spin_moments_μB": {"Zr": 0.14, "Mn": 2.06}, "net_spin_moment_μB_per_formula_unit": 0.32}, "without_it_on_the_same_k_points": {"sizes_of_spin_moments_μB": {"Zr": 0.13, "Mn": 2.08}, "net_spin_moment_μB_per_formula_unit": 0.45}, "list_of_orders": [{"order": "parallel spins on Mn", "energy_meV_per_magnetic_atom": 0}, {"order": "spins opposed in none of the Mn–Mn pairs at 3.47 Å and 1/3 at 7.83 Å", "energy_meV_per_magnetic_atom": 23}, {"order": "spins opposed in none of the Mn–Mn pairs at 3.47 Å and 2/3 at 7.83 Å", "energy_meV_per_magnetic_atom": 36}, {"order": "spins opposed in all of the Mn–Mn pairs at 3.47 Å and 2/3 at 7.83 Å", "energy_meV_per_magnetic_atom": 64}]}, "structure": {"cell": {"a": 7.83, "c": 3.475}, "sites": [["Zr", "3f", 0.4, 0, 0], ["Zr", "3g", 0.7543, 0, 0.5], ["Mn", "1a", 0, 0, 0], ["Au", "2d", "1/3", "2/3", 0.5]], "relaxed_in": "r²SCAN", "starting_structure": "a calculated one from the Alexandria database"}, "ground_state": {"method": "r²SCAN", "program": "dft", "energy_above_hull_meV_per_atom": 92}, "notes_on_the_results": {"notes": ["By their coarse meshes of k-points, the list's energies can be several meV off.", "The magnetic order is undecided, since the lowest states are too close to rank with confidence. One of them has opposed spins and no net moment, and the values are for another. The sites' moments are largely cancelled by an opposed spin that is spread over the other atoms and between them.", "This is the lowest state found from 12 collinear starts. The list's distances and energies, per Mn, are from rougher runs with fewer k-points, on the structure relaxed from parallel spins. With the two compared states relaxed and with the full k-points, the best other state whose large spins aren't parallel lies 0.3 meV per Mn higher. The best other state turns over less often than the simplest orders do, as with two layers up and two down, or unevenly, as with one spin in four. Against parallel spins, the lowest of the simplest lies at +29 meV per Mn with the full k-points. The list leaves out further states, from +68 up.", "The best other state, which lay at +23 meV per Mn in the rougher runs, has relaxed into a structure that differs from the ground state's by a strain of up to 0.6% and shifts of up to 0.20 Å. A start with parallel spins that is relaxed from there falls into another state of its spins, and reaches no clearly lower form."]}}